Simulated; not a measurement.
{"formula": "HoCuGe", "space_group": "P6_3mc", "property": "optical response and colour of a metal", "method": {"name": "r²SCAN", "program": "our DFT code", "known_error": "In our tests on 21 metals, its reflectance near 633 nm missed the measured one by 4 percentage points in the median, but by 19 to 28 in copper, TiN and AuAl₂, and in an earlier test by 38 in VN."}, "notes": ["The spectrum is that of independent particles, without local fields or spin–orbit coupling. The free electrons' damping isn't calculated, but taken as 0.1 eV. The transitions between bands are smeared by 0.1 eV, and their lifetimes, which would smooth peaks and dips, are left out.", "A reflectance is a flat surface's at normal incidence, and the colour is that of its mirror reflection in daylight. They and ε are means over polarisations. The film is free-standing and has that mean ε, and the sunlight is AM1.5G. The sphere is far smaller than the wavelength, and a value for a range is a mean over photon energy.", "r²SCAN puts the filled d bands of Cu too high, so any transitions from them begin too low, in a true metal by some tenths of an eV. The 4f electrons of Ho are held in the core, so every transition from or to them is missing.", "The lowest plasmon is taken as the first energy at which ε₁ rises through zero with an ε₂ under 2, or under 5 if that zero is sharp. The strongest peak of energy loss can lie far higher. Over 8 eV ε₁ often grazes zero, so the plasmon can be many eV wide, and another zero could have counted. Its energy hasn't been tested against measurement.", "The remaining notes are on the crystal's structure and ground state.", "Ho is calculated as trivalent, with its 4f electrons held in the core, so their moment and levels are left out. Its PAW file is pslibrary's, regenerated with an added f projector that was set by agreement with VASP."], "values": {"unscreened_plasma_energy_of_free_electrons_eV": 2.09, "least_unscreened_plasma_energy_over_polarisations_eV": 1.34, "polarisation_of_plasmon_and_onset": "across c", "lowest_plasmon_eV": 15.16, "interband_onset_eV": null, "reflectance_percent": {"450 nm": 50, "550 nm": 62, "633 nm": 61, "650 nm": 61}, "permittivity_at_633_nm": {"ε1": 1.5, "ε2": 36}, "interband_ε2": {"0.5 eV": 5.8, "0.75 eV": 12, "1 eV": 11, "1.25 eV": 13, "1.5 eV": 24, "2 eV": 35, "3 eV": 9.1, "5 eV": 11}, "colour_CIELAB": {"L*": 82, "a*": -3, "b*": 11, "C*": 11}, "sunlight_absorbed_by_an_opaque_piece_percent": 47, "daylight_through_a_10_nm_film_percent": 19, "width_of_hyperbolic_range_eV": 0.0, "absorption_of_a_small_sphere_in_water_um2_per_um3": {"400 to 700 nm": 16, "700 to 1350 nm": 2.1}, "mean_interband_ε2_from_800_to_2500_nm": 13}, "structure": {"cell": {"a": 4.212, "c": 7.195}, "sites": [["Ho", "2a", 0, 0, 0], ["Cu", "2b", "1/3", "2/3", 0.2165], ["Ge", "2b", "1/3", "2/3", 0.774]], "relaxed_in": "r²SCAN", "starting_structure": "a calculated one from the Materials Project"}, "ground_state": {"method": "r²SCAN", "program": "our DFT code", "energy_above_hull_meV_per_atom": 0, "magnetic_order_without_4f_moments": "none"}, "notes_on_the_results": {"notes": ["The free electrons' plasma energy is 2.09 eV (2.4 across c and 1.3 along c). The plasmon is given for light polarised across c, where the crystal conducts best. That polarisation's ε₁ first rises through zero at 0.50 eV, but with an ε₂ of 10 that is too damped to count as a plasmon. The lowest zero that is sharp, or has little loss, is the plasmon at 15.16 eV.", "Up to 8 eV, the mean ε₂ of the transitions between bands has local peaks of 45 at 1.8 eV and 13 at 4.7 eV. For light polarised across c, the ε₂ of the transitions between bands is already over 1 at 0.3 eV, the lowest energy that is looked at, so no onset is given. A clear window, in which it stays under 1 just above the plasmon, is looked for only where the plasmon lies under 5 eV.", "At 633 nm, by axis, ε is 8.3 + 29i across c and −12 + 49i along c. Depending on the polarisation, it reflects 56% across c and 71% along c, a contrast of 15 points.", "Between 0.5 and 5 eV, a small sphere of it in water absorbs with its most prominent peak at 3.12 eV, where its cross-section for each volume is 32 μm² per μm³ and ε is −2.3 + 6.8i for the polarisation that absorbs most. By 5 eV that cross-section has risen further, to 52. The sphere's plasmon needs ε₁ near −3.5 and a small ε₂.", "From 2.68 eV to 3.33 eV, ε₁ is negative for one polarisation and positive for another, and that is the widest of several such stretches. But to count as hyperbolic it has to be larger in size than ε₂ in both, and no such range is 0.05 eV wide. Within that stretch it comes nearest at 3.13 eV, where ε is 3.1 + 9.7i across c and −2.2 + 6.8i along c."]}, "run_times": {"this_property": ["Our DFT code, r²SCAN single point with independent-particle optics (6 atoms, 600 k-points, 43 empty bands): 19 min on 4 vCPUs (AMD EPYC)."]}}